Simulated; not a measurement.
{"material": "amorphous Dy₂Sr₂O₅ on GaN", "family": "amorphous insulators on GaN and silicon carbide", "design": {"channel": "GaN", "host": "Dy", "guest": "Sr", "share": 0.5, "nitrogen": 0}, "what": "one cell of amorphous Dy₂Sr₂O₅", "formula": "Dy22Sr22O55", "method": "Quenched from the melt with the learned potential PET-MAD, which also gave the vibrations, and relaxed with its cell in r²SCAN (our DFT code). The gap with vibrations is from one snapshot, so its difference from the gap at rest is noisy. A gap is at Γ. It passes over one filled level for every 20 anions, and up to as many empty ones that are spread over fewer than ten atoms. The optical permittivity is from r²SCAN in VASP.", "check_against_measurements": {"summary": "Barriers for holes were compared with 18 photoemission values from three groups, mostly of simple oxides on GaN. A change of insulator within one group's values was 0.63 eV off, against 1.03 eV for predicting no change, but among the metal oxides alone it was hardly better than predicting no change. Barriers for electrons failed the same check (1.6 eV off, no better than no change), and oxynitrides, the interface's own dipole and the other properties are unchecked.", "properties": {"barrier for holes": {"bar": "missed, with an error in a change of 0.63 eV, where 0.5 was allowed and predicting no change gives 1.03", "least_change_taken_as_resolved": "0.65 eV"}}, "failed": {"barrier for electrons": "an error in a change of 1.63 eV, against a bar of 0.50 and 1.60 for predicting no change"}}, "known_limit": "Against 12 measured cases on GaN and SiC, ten of this method's conduction edges were within about 0.8 eV, as often high as low. MgO's was about 3 eV too low, and that of an oxide of Al and Ti 1.5 eV too high. So a change in the barrier for electrons between insulators was no better than predicting none. Where our DFT code holds a lanthanide's 4f shell in the core, it uses pslibrary's PAW files with an added f projector. That projector was set by agreement with VASP, so a repeat in VASP isn't wholly independent.", "caveats": ["The learned potential treated Dy as Y. DFT has Dy with its 4f shell in the core, so the edges leave out any 4f levels.", "By our own rule, a cell is partly crystallised if its cations' strongest Bragg peak is over half a perfect crystal's. Glassy ones have 0.15 to 0.4 of it, and some lie between.", "The hybrid's gaps of these glasses can miss those of real films by about 2 eV either way. Silica's is 9.9 eV against a measured 8.9 (Afanas'ev and Stesmans, 2000), and MgO's barriers on GaN are 2.3 eV for holes and 0.1 for electrons, against a measured 1.2 and 2.8 (Supardan and colleagues, 2019)."], "quench_ps": 13.8, "partly_crystallised": false, "density_g_cm3": 6.294, "optical_permittivity_zz": 3.563, "gap_ev": {"r2scan": 3.292, "hse06": 4.234, "dielectric_dependent_pbe0": 5.228, "dielectric_dependent_pbe0_with_vibrations": 4.878}, "cations": {"Dy": {"anions_around": 5.818, "median_bond_angstrom": 2.261}, "Sr": {"anions_around": 5.636, "median_bond_angstrom": 2.523}}, "largest_force_left_ev_angstrom": 0.038, "structure_from_learned_potential": {"lattice_angstrom": [[11.987, 0.0, 0.0], [0.0, 11.987, 0.0], [0.0, 0.0, 11.987]], "sites_fractional": [["O", 0.4768, 0.7515, 0.9363], ["Dy", 0.0763, 0.9802, 0.437], ["Dy", 0.3227, 0.2222, 0.4104], ["Dy", 0.1005, 0.9372, 0.1576], ["O", 0.2263, 0.8097, 0.0807], ["O", 0.1688, 0.1797, 0.7776], ["Sr", 0.3811, 0.6483, 0.7753], ["Dy", 0.8971, 0.6326, 0.528], ["Dy", 0.1472, 0.4631, 0.388], ["Sr", 0.6328, 0.4974, 0.0439], ["O", 0.54, 0.4463, 0.7032], ["O", 0.962, 0.9898, 0.2879], ["Dy", 0.2314, 0.1497, 0.0221], ["Sr", 0.8059, 0.1195, 0.3478], ["O", 0.9767, 0.4729, 0.4614], ["O", 0.6978, 0.1006, 0.1666], ["O", 0.7321, 0.6347, 0.9232], ["O", 0.2077, 0.3586, 0.529], ["Dy", 0.6318, 0.5587, 0.591], ["O", 0.2175, 0.0792, 0.1831], ["Sr", 0.1267, 0.7802, 0.636], ["Dy", 0.1597, 0.9938, 0.7997], ["O", 0.7351, 0.7847, 0.2333], ["O", 0.3308, 0.049, 0.8918], ["O", 0.4425, 0.96, 0.1088], ["Sr", 0.8993, 0.9664, 0.9529], ["O", 0.166, 0.1351, 0.4226], ["Sr", 0.6075, 0.8497, 0.5504], ["O", 0.1649, 0.8625, 0.3229], ["Dy", 0.1035, 0.1928, 0.5959], ["O", 0.9469, 0.1286, 0.5103], ["O", 0.442, 0.3134, 0.3008], ["Sr", 0.8867, 0.5487, 0.8261], ["O", 0.9831, 0.3063, 0.6788], ["Sr", 0.9898, 0.2452, 0.8639], ["O", 0.4445, 0.0863, 0.3767], ["O", 0.7578, 0.5667, 0.1761], ["Dy", 0.9838, 0.4344, 0.0564], ["O", 0.723, 0.8648, 0.9835], ["Sr", 0.4972, 0.1652, 0.1763], ["O", 0.0667, 0.4538, 0.8839], ["Sr", 0.8747, 0.9638, 0.6361], ["Sr", 0.6906, 0.3384, 0.7812], ["O", 0.0031, 0.8909, 0.7993], ["Sr", 0.5682, 0.1406, 0.5355], ["O", 0.9639, 0.8284, 0.5119], ["Dy", 0.3792, 0.6398, 0.4255], ["O", 0.5563, 0.6997, 0.6853], ["O", 0.7285, 0.4996, 0.4042], ["Dy", 0.2365, 0.4123, 0.9385], ["O", 0.3043, 0.4348, 0.773], ["O", 0.2688, 0.5779, 0.2999], ["Sr", 0.3515, 0.9384, 0.2909], ["O", 0.5829, 0.1796, 0.7436], ["O", 0.6259, 0.328, 0.146], ["O", 0.3523, 0.2943, 0.0382], ["O", 0.8221, 0.3867, 0.959], ["O", 0.5131, 0.5444, 0.2166], ["O", 0.1284, 0.9962, 0.6177], ["Dy", 0.6025, 0.3835, 0.3284], ["O", 0.4857, 0.7666, 0.3521], ["O", 0.7249, 0.7076, 0.4862], ["O", 0.4938, 0.509, 0.4693], ["O", 0.2478, 0.8163, 0.8138], ["O", 0.2848, 0.611, 0.5796], ["Dy", 0.7712, 0.2428, 0.0811], ["Sr", 0.6451, 0.0453, 0.8643], ["Dy", 0.3481, 0.4227, 0.1904], ["Sr", 0.0893, 0.7435, 0.9312], ["O", 0.1084, 0.2895, 0.0375], ["Dy", 0.3846, 0.4227, 0.6063], ["Sr", 0.3928, 0.6867, 0.1314], ["O", 0.298, 0.5385, 0.0455], ["Dy", 0.8206, 0.7138, 0.0755], ["O", 0.9664, 0.6114, 0.0266], ["Dy", 0.8787, 0.492, 0.2937], ["O", 0.7877, 0.4949, 0.6537], ["Dy", 0.3536, 0.8861, 0.966], ["Sr", 0.8511, 0.334, 0.5364], ["O", 0.2228, 0.3361, 0.2905], ["Dy", 0.6479, 0.6504, 0.3148], ["O", 0.0939, 0.0297, 0.9815], ["Sr", 0.1116, 0.4656, 0.6799], ["O", 0.9267, 0.6682, 0.3391], ["O", 0.8894, 0.3107, 0.2028], ["O", 0.0023, 0.6345, 0.6771], ["O", 0.402, 0.2452, 0.5766], ["Sr", 0.6294, 0.9217, 0.1501], ["O", 0.6937, 0.9083, 0.7306], ["O", 0.049, 0.4831, 0.2254], ["O", 0.7442, 0.9615, 0.4549], ["Dy", 0.6405, 0.7666, 0.8456], ["Sr", 0.0734, 0.2178, 0.2456], ["Dy", 0.8536, 0.8432, 0.3605], ["O", 0.9704, 0.8281, 0.0874], ["Sr", 0.385, 0.2119, 0.7776], ["O", 0.6844, 0.2595, 0.434], ["O", 0.8073, 0.1473, 0.9171], ["Sr", 0.0957, 0.6794, 0.2138]]}, "structure_after_r2scan": {"lattice_angstrom": [[12.122, -0.319, -0.014], [-0.319, 12.387, -0.016], [-0.014, -0.016, 11.222]], "sites_fractional": [["O", 0.4632, 0.7632, 0.9293], ["Dy", 0.0422, 0.0305, 0.4639], ["Dy", 0.3031, 0.1977, 0.3677], ["Dy", 0.1086, 0.953, 0.182], ["O", 0.2301, 0.8261, 0.1109], ["O", 0.1918, 0.2055, 0.82], ["Sr", 0.3661, 0.6527, 0.7717], ["Dy", 0.905, 0.652, 0.5194], ["Dy", 0.1562, 0.4524, 0.3567], ["Sr", 0.6354, 0.481, 0.0234], ["O", 0.5519, 0.3944, 0.7079], ["O", 0.9634, 0.0281, 0.2798], ["Dy", 0.2257, 0.1747, 0.0344], ["Sr", 0.7848, 0.1127, 0.359], ["O", 0.994, 0.4896, 0.4593], ["O", 0.6948, 0.0898, 0.1431], ["O", 0.7288, 0.6293, 0.9099], ["O", 0.2348, 0.3913, 0.514], ["Dy", 0.6427, 0.5312, 0.6039], ["O", 0.24, 0.0932, 0.2088], ["Sr", 0.1473, 0.8148, 0.5855], ["Dy", 0.153, 0.0094, 0.8207], ["O", 0.734, 0.7602, 0.2343], ["O", 0.3197, 0.0575, 0.926], ["O", 0.4559, 0.9492, 0.1183], ["Sr", 0.8907, 0.9796, 0.0038], ["O", 0.1251, 0.1867, 0.4294], ["Sr", 0.6129, 0.8221, 0.5351], ["O", 0.1514, 0.9016, 0.3678], ["Dy", 0.1688, 0.2292, 0.6196], ["O", 0.8987, 0.1088, 0.5387], ["O", 0.4412, 0.3023, 0.3031], ["Sr", 0.8814, 0.5459, 0.8135], ["O", 0.0282, 0.3191, 0.6705], ["Sr", 0.988, 0.2346, 0.8554], ["O", 0.4328, 0.074, 0.3712], ["O", 0.7613, 0.5534, 0.1665], ["Dy", 0.9954, 0.4541, 0.0286], ["O", 0.7241, 0.8523, 0.9937], ["Sr", 0.4953, 0.1442, 0.1665], ["O", 0.089, 0.4967, 0.8695], ["Sr", 0.8588, 0.9501, 0.6643], ["Sr", 0.7062, 0.2922, 0.7655], ["O", 0.99, 0.9199, 0.8264], ["Sr", 0.5346, 0.1265, 0.5478], ["O", 0.9487, 0.8416, 0.5106], ["Dy", 0.387, 0.6247, 0.4341], ["O", 0.5496, 0.6668, 0.6871], ["O", 0.7319, 0.4831, 0.4058], ["Dy", 0.2372, 0.4108, 0.9122], ["O", 0.3101, 0.4531, 0.7447], ["O", 0.2807, 0.5705, 0.2896], ["Sr", 0.3481, 0.9144, 0.3005], ["O", 0.5727, 0.1453, 0.7629], ["O", 0.6252, 0.3135, 0.1358], ["O", 0.3635, 0.3002, 0.0166], ["O", 0.8373, 0.3795, 0.952], ["O", 0.5223, 0.5335, 0.2008], ["O", 0.1385, 0.0396, 0.6321], ["Dy", 0.6101, 0.3611, 0.3316], ["O", 0.4878, 0.7502, 0.3494], ["O", 0.7277, 0.6786, 0.5066], ["O", 0.5052, 0.4993, 0.4698], ["O", 0.2307, 0.8485, 0.8127], ["O", 0.2768, 0.6689, 0.5719], ["Dy", 0.7735, 0.2434, 0.0834], ["Sr", 0.6431, 0.0235, 0.8965], ["Dy", 0.3696, 0.4164, 0.1719], ["Sr", 0.0663, 0.7461, 0.8758], ["O", 0.098, 0.3085, 0.0237], ["Dy", 0.4023, 0.3931, 0.5956], ["Sr", 0.4031, 0.678, 0.1272], ["O", 0.3227, 0.5297, 0.0211], ["Dy", 0.8167, 0.7087, 0.0724], ["O", 0.9682, 0.6302, 0.0183], ["Dy", 0.8812, 0.4889, 0.2912], ["O", 0.7926, 0.4546, 0.6591], ["Dy", 0.3471, 0.8922, 0.9755], ["Sr", 0.8828, 0.3252, 0.5289], ["O", 0.2235, 0.3272, 0.2489], ["Dy", 0.6533, 0.6234, 0.3143], ["O", 0.0802, 0.0595, 0.0161], ["Sr", 0.1224, 0.5029, 0.6509], ["O", 0.9265, 0.6709, 0.3288], ["O", 0.8685, 0.3017, 0.2437], ["O", 0.0088, 0.6655, 0.6813], ["O", 0.3601, 0.2197, 0.5848], ["Sr", 0.6293, 0.9072, 0.1954], ["O", 0.6723, 0.8951, 0.7295], ["O", 0.0453, 0.4885, 0.2079], ["O", 0.7264, 0.9327, 0.398], ["Dy", 0.6286, 0.7583, 0.8468], ["Sr", 0.0464, 0.2204, 0.2285], ["Dy", 0.8734, 0.8475, 0.3283], ["O", 0.9604, 0.8368, 0.1408], ["Sr", 0.4053, 0.214, 0.814], ["O", 0.6673, 0.2442, 0.453], ["O", 0.8077, 0.1448, 0.9116], ["Sr", 0.0885, 0.6855, 0.1972]]}, "run_times": ["r²SCAN and HSE06 on the channel's crystal in our DFT code (4 atoms): 11 s on 16 vCPUs (Intel Xeon).", "melt, quench and vibrations of the glass with PET-MAD, 6 runs (99 atoms): 1,717 to 1,892 s each on 4 vCPUs (AMD EPYC).", "r²SCAN relaxation of the glass in our DFT code, 6 runs (99 atoms): 137 to 1,111 s each on 16 vCPUs (AMD EPYC, Intel Xeon).", "levels of the glass in our DFT code, once with HSE06 and twice with dielectric-dependent PBE0, 6 runs (99 atoms): 268 to 713 s each on 16 vCPUs (AMD EPYC, Intel Xeon).", "melt and quench of the insulator on the channel with PET-MAD, 10 runs (276 atoms): 581 to 1,395 s each on 16 vCPUs (AMD EPYC, Intel Xeon).", "r²SCAN relaxation of the stack in our DFT code, 10 runs (366 atoms): 501 to 1,278 s each on 16 vCPUs (AMD EPYC, Intel Xeon)."]}